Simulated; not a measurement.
{"formula": "TlInGeSe3", "space_group": "P2_1/m", "property": "relaxed structure and formation energy", "method": {"name": "r²SCAN+rVV10", "program": "our DFT code"}, "notes": ["A learned potential took the relaxation's first steps, and DFT finished it. No distortion of lower symmetry was looked for, except any that an order of spins or orbitals brings, so the crystal may be unstable against one.", "The values with spin–orbit coupling rest on a further run, with no atom moved. All the others leave it out. In our tests on six compounds, our DFT code and VASP differed by 0.01 eV per atom on average in the coupling's effect on the formation energy.", "The hull is built from a list of measured and predicted phases of these elements, in the same method. Most of those were relaxed by a learned potential and then loosely by DFT, which in a few left the potential's cell as it was.", "Without spin–orbit coupling, which lowers free atoms of Tl, Pb, Bi and Po, the cohesive energy is too high.", "A label such as Se1 counts that element's sites, in the structure's order.", "Our list of phases has no other structure of this formula, so none was compared.", "Without spin–orbit coupling, a narrow gap in r²SCAN+rVV10 of a compound of Sb, Te, Hg or Tl can be too wide as well as too narrow."], "caution": "Some of these results are doubtful; see the notes after them.", "structure": {"cell": {"a": 8.227, "b": 3.884, "c": 10.759, "beta": 108.28}, "sites": [["Tl", "2e", 0.2343, 0.25, 0.2809], ["In", "2e", 0.6298, 0.25, 0.1535], ["Ge", "2e", 0.1307, 0.25, 0.5521], ["Se", "2e", 0.1184, 0.25, 0.7789], ["Se", "2e", 0.6172, 0.25, 0.8977], ["Se", "2e", 0.6522, 0.25, 0.4207]], "relaxed_in": "r²SCAN+rVV10", "before_relaxation": {"source": "a calculated one from the Open Quantum Materials Database", "space_group": "P2_1/m", "cell": {"a": 8.401, "b": 3.944, "c": 10.942, "beta": 108.12}, "sites": [["Tl", "2e", 0.2371, 0.25, 0.2792], ["In", "2e", 0.635, 0.25, 0.1525], ["Ge", "2e", 0.1309, 0.25, 0.5536], ["Se", "2e", 0.1161, 0.25, 0.7793], ["Se", "2e", 0.609, 0.25, 0.8952], ["Se", "2e", 0.6555, 0.25, 0.4188]]}}, "values": {"formation_energy_eV_per_atom": -0.496, "energy_above_hull_meV_per_atom": 30, "cohesive_energy_eV_per_atom": 3.36, "band_gap_eV": 0.53, "gap_is_direct": false, "least_direct_gap_eV": 0.87, "density_g_per_cm3": 6.4, "volume_Å3_per_atom": 27.21, "magnetic_order": "none", "formation_energy_with_spin_orbit_eV_per_atom": -0.471, "band_gap_with_spin_orbit_eV": 0.46, "least_direct_gap_with_spin_orbit_eV": 0.84, "dimensions_of_bonding": 3, "is_polar": false, "nearest_neighbours_Å": {"Ge–Se": 2.47, "In–Se": 2.72, "Tl–Se": 3.23}, "neighbours": {"Tl": "7 Se at 3.23 to 3.62 Å and 1 Ge at 3.29 Å", "In": "6 Se at 2.72 to 2.82 Å [InSe₆ octahedron, angles 86 to 93°]", "Ge": "3 Se (1 at 2.47 and 2 at 2.59 Å), 2 Ge at 2.85 Å and 1 Tl at 3.29 Å", "Se1": "1 Ge at 2.47 Å, 2 In at 2.77 Å and 2 Tl at 3.38 Å", "Se2": "3 In (1 at 2.72 and 2 at 2.74 Å) and 2 Tl at 3.23 Å", "Se3": "2 Ge at 2.59 Å, 1 In at 2.82 Å and 3 Tl (1 at 3.29 and 2 at 3.62 Å)"}, "shortest_distances_of_other_pairs_Å": {"In–Ge": 3.71, "In–In": 3.85, "Tl–Tl": 3.88, "Tl–In": 3.91}, "lowest_mixture_of_other_formulas": [{"formula": "TlInSe2", "space_group": "I4/mcm", "share_of_atoms": 0.444, "formation_energy_eV_per_atom": -0.666, "structure_is_from": "the Materials Project"}, {"formula": "InGeSe3", "space_group": "P-31m", "share_of_atoms": 0.278, "formation_energy_eV_per_atom": -0.517, "structure_is_from": "OQMD"}, {"formula": "TlGeSe2", "space_group": "Pnma", "share_of_atoms": 0.222, "formation_energy_eV_per_atom": -0.393, "structure_is_from": "OQMD"}, {"formula": "Ge", "share_of_atoms": 0.056}], "energy_above_that_mixture_meV_per_atom": 30}, "notes_on_the_results": {"notes": ["With a gap as narrow as this crystal's, r²SCAN+rVV10 can put the wrong valley lowest, as it does in Ge.", "Through its 7 Se, Tl shares faces with 2 Tl and 1 In, edges with 2 Tl, 1 In and 1 Ge, and corners with 8 In and 6 Ge. Through its 6 Se, In shares a face with 1 Tl, edges with 1 Tl, 4 In and 2 Ge, and corners with 8 Tl. Through its 3 Se, Ge shares edges with 1 Tl and 2 In, and corners with 6 Tl and 2 Ge (Ge–Se–Ge 97°).", "The formation energy is relative to hcp Tl, fcc In, diamond Ge and trigonal Se.", "No moments survive from a start with parallel spins.", "The band gap is indirect, from a point near k = (0.5, 0.1, −0.41) to a point near k = (0.23, 0, 0.25). The least direct gap lies at a point near k = (0.26, 0, 0.15). Here k is in the reciprocal axes of the conventional cell."], "on_the_method": {"known_error": "On compounds with a large volume per atom in our tests, it missed measured formation enthalpies by 0.06 eV per atom and volumes by 1.7% on average. Its competing phases and elements may have used any of our builds. Put on one zero, their energies agreed within 0.13 meV per atom in nine of ten, but about one magnetic run in fifty ended in another state."}}, "run_times": {"relaxation_and_ground_state": ["The learned potential PET-MAD, first guess at the structure, which DFT may not use (12 atoms): 16 s on 4 vCPUs (AMD EPYC).", "Our DFT code, r²SCAN+rVV10 single point, 2 runs (12 atoms): 18 s (48 k-points) and 32 s (30 k-points, spin-polarised) on 4 vCPUs (Intel Xeon).", "Our DFT code, r²SCAN+rVV10 relaxation, 2 runs (12 atoms): 12 s (120 k-points, 2 steps) and 19 s (60 k-points, 8 steps) on 16 vCPUs (Intel Xeon).", "Our DFT code, r²SCAN+rVV10 single point with band energies, 3 runs (12 atoms, 70 k-points): from 6 s (bands at 15 k-points) to 23 s (bands at 138 k-points) on 16 vCPUs (Intel Xeon), summing to 43 s.", "Our DFT code, r²SCAN+rVV10+SOC single point with band energies (12 atoms, 48 k-points, bands at 14 k-points): 23 s on 16 vCPUs (Intel Xeon).", "Together these used 30 vCPU-minutes."]}}